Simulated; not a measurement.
{"formula": "Ti5MoBi2", "space_group": "I4/mmm", "property": "electric field gradients and quadrupole couplings", "method": {"name": "r²SCAN", "program": "dft", "known_error": "In our tests on 74 crystals, 83 quadrupole couplings of various elements lay typically 10% from the measured ones, and within 25% four times in five, though small ones can be far off."}, "notes": ["The gradients are for atoms at rest. Vzz is the tensor's principal value of largest size. A coupling is the size of eQVzz/h, for the isotope's tabulated quadrupole moment Q (Stone, IAEA, INDC(NDS)-0833, 2021, and for Bi arXiv:2503.19488). A site's number counts its element's sites in the structure's order. The gradients are calculated with harder PAW data than usual, which can change the gradients at elements other than Bi by about a tenth.", "Spin–orbit coupling is left out, which can move the gradients at and beside Bi. In our tests it moved some heavy elements' by next to nothing, and Bi's in Bi₂Se₃ by over half."], "caution": "Some of these results are doubtful; see the notes after them.", "values": {"sites": {"Ti1": {"Vzz_1e21_V_per_m2": 5.6, "asymmetry": 0.0, "isotope": "49Ti", "quadrupole_coupling_size_MHz": 33.4, "highest_NQR_line_MHz": 7.16}, "Ti2": {"Vzz_1e21_V_per_m2": -2.5, "asymmetry": 0.54, "isotope": "49Ti", "quadrupole_coupling_size_MHz": 14.9, "highest_NQR_line_MHz": 3.1}, "Mo": {"Vzz_1e21_V_per_m2": 12.4, "asymmetry": 0.0, "isotope": "95Mo", "quadrupole_coupling_size_MHz": 6.61, "highest_NQR_line_MHz": 1.98}, "Bi": {"Vzz_1e21_V_per_m2": -1.22, "asymmetry": 0.0, "Vzz_axis": "along c (along its bonds to Mo and Ti)", "isotope": "209Bi", "quadrupole_coupling_size_MHz": 12.4, "highest_NQR_line_MHz": 2.07}}}, "structure": {"cell": {"a": 4.946, "c": 12.002}, "sites": [["Ti", "2a", 0, 0, 0], ["Ti", "8g", 0, 0.5, 0.1158], ["Mo", "2b", 0, 0, 0.5], ["Bi", "4e", 0, 0, 0.2493]], "relaxed_in": "r²SCAN", "starting_structure": "a calculated one from the Alexandria database"}, "ground_state": {"method": "r²SCAN", "program": "dft", "energy_above_hull_meV_per_atom": 88, "magnetic_order": "none"}, "notes_on_the_results": {"notes": ["By Löwdin's projections, Bi's p orbital along the axis of Vzz holds 1.26 electrons, and the two across it 1.25 each on average. These counts move charge from anions to cations, so they compare only between sites with like neighbours, and to about 0.03 electron. In our tests an imbalance of under 0.2 electron followed the gradient poorly.", "At Ti1, Ti2 and Mo, a coarser mesh of k-points may change the gradient by up to a quarter, or by 0.04 × 10²¹ V/m² where it is small."]}, "run_times": {"this_property": ["r²SCAN single point with electric field gradients (8 atoms, 3,087 k-points, 800 eV cutoff): 31 s on 16 vCPUs (AMD EPYC).", "r²SCAN single point with electric field gradients (8 atoms, 1,600 k-points, 800 eV cutoff): 51 s on 4 vCPUs (AMD EPYC).", "r²SCAN single point (8 atoms, 576 k-points): 26 s on 4 vCPUs (Intel Xeon).", "Together these used 13 vCPU-minutes."]}}